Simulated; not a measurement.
{"formula": "Y2MoO3(SeO3)3", "space_group": "P-1", "property": "point defect", "of": {"defect": "F on O's site", "site": ["O", "2i", 0.0816, 0.6001, 0.3816]}, "method": {"name": "HSE06 supercell at one k-point, with the atoms held where r²SCAN left them after a search in PBEsol, and corrected for its size", "program": "VASP 6.6.1, with our DFT code for the band gap and the permittivities, and pydefect 0.10.1 for the correction"}, "notes": ["Charges from +1 to −1 were calculated, in a supercell of 108 atoms whose images lie 9.9 Å apart. There, at one mean-value k-point, away from Γ, VASP relaxed twelve defect structures with PBEsol, and then, with r²SCAN, the best at each charge that the defect held. A relaxation stops, often at its first step in the second functional, once it is predicted to gain under 4 meV more in the first or 8 meV in the second, and that gain is counted. One that runs out of steps may have up to 50 meV left. The size correction (after Kumagai and Oba) uses a static permittivity of 9.2 to 13.0 by axis. Of three sites it is on the one that is lowest at a charge of +1, by 0.19 and 0.20 eV in PBEsol. Its other charges were started only there, and on another site its levels may differ. Of the twelve sites that O has, only three were calculated.", "Only the nearest neighbours are listed, so longer bonds may be left out.", "The remaining notes are on the crystal's structure and ground state.", "In a wide-gap oxide of Ti, V, Nb, Ta, Mo or W, the gap in r²SCAN is typically 0 to 15% below the measured edge of absorption, by our tests."], "caution": "Some of these results are doubtful; see the notes after them.", "values": {"host_band_gap_eV": 4.18, "stable_charges": [1, 0, -1], "transition_levels": [{"charges": "+1/0", "above_valence_band_eV": 3.06, "below_conduction_band_eV": 1.12}, {"charges": "0/-1", "above_valence_band_eV": 3.44, "below_conduction_band_eV": 0.75}]}, "structure": {"cell": {"a": 6.513, "b": 7.086, "c": 10.783, "alpha": 84.84, "beta": 73.19, "gamma": 86.46}, "sites": [["Y", "2i", 0.2027, 0.1825, 0.1686], ["Y", "2i", 0.2676, 0.3608, 0.4909], ["Mo", "2i", 0.2782, 0.1077, 0.7946], ["Se", "2i", 0.2026, 0.6604, 0.2167], ["Se", "2i", 0.2123, 0.8599, 0.5064], ["Se", "2i", 0.3424, 0.6368, 0.8578], ["O", "2i", 0.0402, 0.1916, 0.393], ["O", "2i", 0.0593, 0.8723, 0.1959], ["O", "2i", 0.0816, 0.6001, 0.3816], ["O", "2i", 0.1, 0.4996, 0.149], ["O", "2i", 0.1775, 0.8287, 0.8208], ["O", "2i", 0.2133, 0.1665, 0.9549], ["O", "2i", 0.2817, 0.0381, 0.5831], ["O", "2i", 0.3062, 0.3255, 0.7011], ["O", "2i", 0.3585, 0.662, 0.5403], ["O", "2i", 0.4269, 0.3453, 0.2706], ["O", "2i", 0.4499, 0.7282, 0.9617], ["O", "2i", 0.4533, 0.9752, 0.2323]], "relaxed_in": "r²SCAN", "starting_structure": "a measured one from the Crystallography Open Database"}, "ground_state": {"method": "r²SCAN", "program": "our DFT code", "energy_above_hull_meV_per_atom": 0, "magnetic_order": "none"}, "notes_on_the_results": {"notes": ["VASP then ran HSE06 on three of the defect's structures and on the perfect cell, with the atoms held. Those are the states that were stable in r²SCAN or might become so, and the hybrid hasn't tested any other charge. The valence-band top is the perfect cell's highest level, moved by r²SCAN's step from its k-point to the true top, and the gap of 4.2 eV is HSE06's by our DFT code.", "As the Fermi level rises through the gap, the defect's charge goes from +1 to 0, then −1. (+1/0) lies 3.06 eV above the valence-band top and 1.12 eV below the conduction-band bottom. (0/−1) lies 3.44 eV above the valence-band top and 0.75 eV below the conduction-band bottom.", "Counting from the valence-band top, the study from r²SCAN's energies, in the same gap, has (+1/0) at 3.01 eV; (0/−1) at 3.37 eV.", "At a charge of +1, it has 2 Y at 2.25 to 2.34 Å, 2 Se at 2.50 to 2.67 Å and 1 O at 2.66 Å, where O had 2 Se at 1.75 to 2.69 Å, 2 Y at 2.31 to 2.44 Å and 1 O at 2.76 Å. At a charge of 0, with one unpaired electron and 61% of the atoms' spin on one Se, it has 2 Y at 2.18 to 2.24 Å, 1 Se at 2.48 Å and 1 O at 2.48 Å, where O had 1 Se at 1.75 Å and 2 Y at 2.31 to 2.44 Å, and lies 0.4 Å off the site. At a charge of −1, it has 2 Y at 2.19 to 2.23 Å, 2 O at 2.57 to 2.66 Å and 1 Se at 2.62 Å, where O had 2 Se at 1.75 to 2.69 Å, 2 Y at 2.31 to 2.44 Å and 2 O at 2.76 to 2.85 Å (of which 1 Se is now 2.90 Å away), and lies 0.3 Å off the site, and one Se atom has moved 1.0 Å away from the defect's site.", "In the study in r²SCAN, the last electron at a charge of −1 is bound hardly more deeply, if at all, than one that traps itself in the perfect crystal, which gains 0.72 eV with its self-interaction avoided. So it may belong or pass to the host, and that charge may not be stable. In such a compound of Mo, HSE06's gap may be too wide as well as too narrow, and the levels' depths err with it."], "on_the_method": {"known_error": "Twenty donors' levels were 0.13 eV from measured ones on average, but the eight deeper than 0.1 eV were 0.3 off and the worst 1.2."}}, "run_times": {"this_property": ["Our DFT code, r²SCAN single point (36 atoms, 24 k-points): 10 s on 16 vCPUs (AMD EPYC).", "Our DFT code, HSE06 single point with band energies (36 atoms, 12 k-points, bands at 3 k-points): 4.8 min on 16 vCPUs (AMD EPYC).", "Our DFT code, r²SCAN single point with band energies (36 atoms, 48 k-points, bands at 4 k-points): 17 s on 16 vCPUs (AMD EPYC).", "Our DFT code, r²SCAN DFPT Γ-point phonons, permittivity and Born charges with their ground state (36 atoms, 24 k-points, further k-points of its own for the field's response): 2.1 min on 16 vCPUs (AMD EPYC).", "pydefect, finite-size charge corrections, 13 runs: 2 to 3 s each on 4 vCPUs (AMD EPYC), summing to 34 s.", "Its runs, timed or not, include those on the perfect crystal, and the semilocal search for the defect's structures."]}}